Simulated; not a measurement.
{"formula": "Rb3Pb2NpSe6", "space_group": "C2/m", "property": "band gap", "method": {"name": "HSE06, without phonons or spin–orbit coupling", "program": "dft", "known_error": "In our tests HSE06 left no gap in two magnets that are measured to have one of about 1 eV or more."}, "notes": ["The calculation keeps the crystal's symmetry, so it could miss a gap that needs orbitals or charges to order, or atoms to pair.", "The remaining notes are on the crystal's structure and ground state.", "A partly filled 5f shell has several states in r²SCAN, and a calculation can end in one that is up to 0.1 eV per atom above the lowest, with another gap and another ranking of the magnetic orders.", "The ground state's moments on neptunium are the spins alone, without the orbital moments that spin–orbit coupling brings. The real moments on neptunium, and their order, may be quite different, or they may vanish.", "r²SCAN+rVV10 can give a metal moments that are too large, or that the real one lacks, and can choose the wrong order."], "caution": "The crystal's structure or ground state is in some doubt; see the notes after the results.", "structure": {"cell": {"a": 7.52, "b": 13.012, "c": 8.216, "beta": 107.68}, "sites": [["Rb", "2a", 0, 0, 0], ["Rb", "4g", 0, 0.3246, 0], ["Pb", "4h", 0, 0.1654, 0.5], ["Np", "2d", 0, 0.5, 0.5], ["Se", "4i", 0.2579, 0, 0.7041], ["Se", "8j", 0.2223, 0.3442, 0.7006]], "relaxed_in": "r²SCAN+rVV10", "starting_structure": "a calculated one from the Alexandria database"}, "values": {"band_gap_eV": 0.0}, "ground_state": {"method": "r²SCAN+rVV10", "program": "dft", "energy_above_hull_meV_per_atom": 0, "band_gap_eV": 0.0, "band_gap_with_spin_orbit_eV": 0.0, "magnetic_order": "ferromagnetic", "kind_of_order_is_decided_in_this_method": false}, "notes_on_the_results": {"notes": ["It isn't counted as a half-metal in HSE06: the minority spin has a gap of 2.77 eV, but the Fermi level lies at or beyond its lower edge.", "The remaining notes are on the crystal's structure and ground state.", "The magnetic order is undecided, since the lowest states are too close to rank with confidence.", "The ground state's Fermi level lies about 0.5 eV below a gap of about 0.6 eV, with 1 hole between them for every 12 atoms. r²SCAN puts the filled 5f levels of neptunium too high and the empty ones too low, which can close a gap, and then makes its magnetic order unreliable."]}, "run_times": {"this_property": ["HSE06 single point with band energies, 2 runs (12 atoms, 48 k-points, bands at 10 k-points, spin-polarised): 11 to 44 min each on 32 vCPUs (Intel Xeon).", "PBEsol+U single point, 4 runs (12 atoms, 8 k-points, spin-polarised): 26 s to 2.9 min each on 4 vCPUs (Intel Xeon), summing to 5.5 min.", "PBEsol+U search for the lowest filling of the orbitals (12 atoms, 8 k-points, spin-polarised, light settings): 4.7 min on 4 vCPUs (Intel Xeon).", "Together these used 30 vCPU-hours."]}}